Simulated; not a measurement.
{"formula": "Hf2Rh2Au", "space_group": "P4/mbm", "property": "plasma frequency and Fermi velocity", "method": {"name": "r²SCAN", "program": "The DFT code and BoltzTraP2 26.3.1", "known_error": "In our tests on 28 metals, its plasma frequencies missed the measured ones by 13% in the median and were mostly too high, most of all in the magnets Fe and FeSn, at 1.7 and 2.6 times the measured."}, "notes": ["BoltzTraP2 interpolated the bands from 300 irreducible k-points. The sums over the Fermi surface are at 300 K, without spin–orbit coupling. The plasma frequency is Drude's, unscreened. All electrons are taken to have one mean free path λ, which isn't calculated. Correlations that make electrons heavier are left out."], "structure": {"cell": {"a": 7.455, "c": 3.169}, "sites": [["Hf", "4g", 0.1644, 0.6644, 0], ["Rh", "4h", 0.3645, 0.8645, 0.5], ["Au", "2b", 0, 0, 0.5]], "relaxed_in": "r²SCAN", "starting_structure": "a calculated one from the Alexandria database"}, "values": {"plasma_frequency_eV": 3.52, "rms_fermi_velocity_1e5_m_per_s": 3.7, "resistivity_times_mean_free_path_1e-16_ohm_m2": 16.3, "lowest_plasma_frequency_eV": 2.7, "highest_plasma_frequency_eV": 3.87, "resistivity_times_mean_free_path_along_best_axis_1e-16_ohm_m2": 14.1, "resistivity_times_mean_free_path_along_worst_axis_1e-16_ohm_m2": 23.5}, "ground_state": {"method": "r²SCAN", "program": "dft", "energy_above_hull_meV_per_atom": 75, "magnetic_order": "none"}, "notes_on_the_results": {"notes": ["The plasma frequency is 3.87 eV in the ab plane and 2.70 along c, with a root mean square of 3.52. On their own k-mesh, these sums have 0.61 states per eV and atom at the Fermi level.", "The resistivity times λ is 14.1 × 10⁻¹⁶ Ω m² in the ab plane and 23.5 along c, with a harmonic mean of 16.3."]}, "run_times": {"this_property": ["r²SCAN single point with band energies (10 atoms, 252 k-points, bands at 54 k-points): 25 s on 4 vCPUs (Intel Xeon).", "r²SCAN single point with band energies, 4 runs (10 atoms, 252 k-points): from 10 s (bands at 130 k-points) to 43 s (bands at 320 k-points) on 16 vCPUs (Intel Xeon), summing to 96 s.", "BoltzTraP2, band interpolation and Boltzmann transport, 3 runs (10 atoms): from 6 s (9 bands, 54 irreducible k-points) to 7 s (10 bands, 130 irreducible k-points) on 4 vCPUs (AMD EPYC), summing to 19 s.", "Together these used 29 vCPU-minutes."]}}